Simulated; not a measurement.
{"material": "amorphous Ge₄₀In₁₇Te₄₃", "nominal_atomic_percent": {"Ge": 40.0, "In": 17.0, "Te": 43.0}, "how_its_cells_were_made": "A learned potential (a NEP) cooled 6 melts of about 100 atoms (starting temperature 1200 K) at 0.7 K/ps, under 0.3 GPa, and another, PET-MAD, annealed them. VASP, in r²SCAN+rVV10 without spin, then relaxed each glass's atoms and volume at 0 K. The melts were cooled under a load, which was chosen to bring six trial glasses near their measured densities. So fast a quench leaves more disorder than a real glass has, and the composition may really crystallise or unmix.", "cell": "Number 3 of 6. One cell's values scatter about the glass's.", "atoms_in_the_cell": {"Ge": 39, "In": 16, "Te": 42}, "structure": {"method": "A learned potential's quench, last relaxed in r²SCAN+rVV10 by our DFT code.", "cubic_cell_side_angstrom": 14.298, "positions_angstrom": {"Ge": [[12.68, 8.12, 13.85], [7.96, 2.8, 3.57], [8.45, 9.38, 5.98], [0.16, 0.4, 6.63], [13.05, 9.03, 11.26], [6.03, 12.08, 8.62], [9.48, 12.35, 3.55], [9.74, 9.53, 8.32], [6.11, 9.77, 10.79], [1.45, 7.84, 4.45], [1.86, 7.63, 1.9], [7.71, 8.42, 9.37], [2.21, 4.13, 7.93], [7.64, 8.88, 3.49], [11.79, 8.34, 9.14], [3.97, 10.89, 9.79], [12.34, 11.98, 6.73], [8.62, 6.41, 10.43], [3.19, 3.12, 4.75], [7.36, 11.49, 14.26], [12.07, 12.44, 10.55], [11.06, 6.23, 10.09], [11.39, 6.36, 12.57], [8.61, 6.66, 2.72], [5.97, 4.44, 9.06], [8.67, 10.55, 1.92], [14.1, 6.55, 1.06], [3.17, 13.26, 4.83], [12.27, 2.43, 7.2], [3.66, 5.11, 12.36], [10.36, 3.64, 6.0], [13.02, 12.05, 0.57], [7.47, 4.37, 10.98], [9.24, 13.8, 7.76], [10.62, 14.25, 13.52], [10.61, 11.81, 8.56], [12.79, 9.85, 2.62], [1.32, 2.58, 6.26], [12.44, 0.59, 11.16]], "In": [[7.05, 5.22, 6.71], [1.85, 14.29, 11.8], [6.23, 0.89, 2.64], [13.23, 2.39, 3.25], [9.22, 2.65, 11.83], [14.03, 3.25, 12.1], [7.24, 7.04, 0.34], [3.34, 11.32, 2.36], [4.51, 10.98, 5.67], [2.68, 9.43, 11.91], [4.03, 2.63, 9.1], [0.66, 10.95, 7.26], [2.28, 13.85, 1.47], [3.01, 3.89, 2.22], [5.91, 14.23, 11.73], [0.61, 6.02, 8.88]], "Te": [[12.63, 4.29, 9.35], [2.4, 13.39, 7.37], [6.36, 8.09, 7.16], [11.02, 11.61, 12.9], [9.76, 6.11, 6.54], [7.92, 0.79, 13.62], [4.91, 1.07, 5.25], [9.19, 7.85, 12.55], [3.92, 6.29, 1.04], [3.71, 2.25, 11.85], [3.09, 9.39, 7.7], [8.05, 2.28, 6.16], [13.16, 7.29, 3.53], [7.69, 11.94, 10.78], [5.72, 9.31, 13.46], [6.24, 4.64, 13.27], [1.07, 10.53, 4.28], [0.32, 0.76, 9.56], [0.15, 11.18, 10.4], [10.4, 1.34, 9.58], [0.33, 0.0, 3.77], [13.73, 4.19, 5.42], [4.44, 6.38, 10.02], [11.15, 14.25, 5.85], [3.77, 5.28, 6.13], [11.22, 13.74, 1.85], [1.74, 9.83, 0.44], [5.99, 0.51, 8.93], [4.17, 1.68, 0.9], [0.05, 0.19, 14.0], [11.16, 3.87, 13.52], [0.64, 7.06, 11.53], [10.56, 3.62, 3.31], [4.97, 8.92, 3.68], [11.18, 10.49, 4.75], [7.35, 11.91, 6.18], [10.57, 8.69, 1.39], [3.85, 12.59, 12.78], [6.21, 12.37, 2.31], [0.31, 3.88, 1.19], [6.55, 5.06, 3.73], [13.6, 7.99, 7.28]]}}, "density": {"method": "The volume that VASP's r²SCAN+rVV10 gave after the learned potential's quench.", "known_error": "It was about 4% under the measured density in 32 chalcogenide glasses and films.", "g_per_cm3": 5.7}, "thermal_conductivity": {"method": "Calculated by the harmonic theory of Allen and Feldman, in r²SCAN+rVV10 without spin, by our plane-wave PAW DFT code. That relaxed the cell's atoms again at its volume, to 0.003 eV/Å, and found its force constants by perturbation theory, at 300 eV and Γ. They were interpolated to 4×4×4 wavevectors. The long-ranged forces of the Born charges are left out in this cell, where the filled and empty levels at that k-point, which may be a defect's, lie within 0.5 eV, and the levels there are smeared by 0.05 eV. A mode's diffusivity sums its couplings to the others by the heat flux, and we gave that sum's delta function a Gaussian's standard deviation of 0.35 meV, which is four spacings of the lower half of the modes. The modes have Bose–Einstein statistics, and the structure is frozen at every temperature. Anharmonicity, the long free paths of sound waves, any electrons' heat and a film's interfaces are left out.", "known_error": "It usually reads low, and it failed its check on changes. For about 35 chalcogenide glasses and films at room temperature, it gave a median of about 0.75 of the measured value, and 0.6 to 1.15 for eight in ten. Most bulk selenides read about 0.7, as did Ge₂Sb₂Te₅, the best-measured film, while one laboratory's films and two Te-rich glasses mostly read high. It followed the changes among bulk Ge–Ga–Se glasses, but among like tellurides it did worse than assuming none. Other temperatures are unchecked, and many such glasses soften or crystallise below 600 K.", "at_300_k_w_per_m_k": 0.166, "along_x_y_and_z_at_300_k_w_per_m_k": [0.177, 0.156, 0.165], "by_temperature_w_per_m_k": {"100 K": 0.153, "150 K": 0.161, "200 K": 0.164, "250 K": 0.165, "300 K": 0.166, "400 K": 0.167, "500 K": 0.167, "600 K": 0.167}}, "run_times": ["r²SCAN+rVV10 relaxation, perturbation theory and Allen–Feldman sums in our DFT code (97 atoms): 806 s on 16 vCPUs (AMD EPYC)."]}